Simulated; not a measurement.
{"formula": "CaS", "space_group": "Fm-3m", "property": "self-trapping of a carrier as a small polaron", "of": {"carrier": "hole"}, "method": {"name": "r²SCAN supercell at one k-point, searched from several distortions in PBEsol, with the carrier's self-interaction avoided by taking its energy from an orbital of the distorted, neutral cell and its forces from a run with a twentieth of it, and corrected for the cell's size", "program": "VASP 6.6.1, with our DFT code for the permittivities, and pydefect 0.10.1 for the correction", "known_error": "In 34 cases in oxides and halides, of which only three were free holes, it agreed with measurement on whether a carrier traps itself."}, "notes": ["A starting distortion around a single atom was calculated for S, and for no other element.", "The remaining notes are on the crystal's structure and ground state.", "The gap in r²SCAN is typically 20 to 30% too narrow, by our tests."], "values": {"trapping_energy_eV": 0.0}, "structure": {"cell": {"a": 5.696}, "sites": [["Ca", "4a", 0, 0, 0], ["S", "4b", 0.5, 0.5, 0.5]], "relaxed_in": "r²SCAN", "starting_structure": "a measured one from the Crystallography Open Database"}, "ground_state": {"method": "r²SCAN", "program": "our DFT code", "energy_above_hull_meV_per_atom": 0, "magnetic_order": "none"}, "notes_on_the_results": {"notes": ["The supercell has 54 atoms, and its images lie 12.1 Å apart. In that cell, at one mean-value k-point, away from Γ, VASP relaxed two starting distortions with PBEsol, and then with r²SCAN the lowest that stayed localised and the likeliest that didn't. In r²SCAN, at that k-point, the undistorted cell's highest filled orbital is 95% on S and 5% on Ca, counting only what lies within spheres about the atoms.", "No self-trapped hole was found. Held on a pair of S that were 4.03 Å apart, it costs 0.34 eV more than a free hole at the valence-band top, and is on the verge of spreading out. So the trapping energy is given as 0. A large polaron, wider than the cell, isn't ruled out."]}, "run_times": {"this_property": ["Our DFT code, r²SCAN single point (2 atoms, 6×6×6 k-mesh): 4 s on 4 vCPUs (AMD EPYC).", "Our DFT code, r²SCAN DFPT Γ-point phonons, permittivity and Born charges with their ground state (2 atoms, 6×6×6 k-mesh, further k-points of its own for the field's response): 8 s on 4 vCPUs (AMD EPYC).", "pydefect, finite-size charge corrections, 4 runs: 2 to 3 s each on 4 vCPUs (AMD EPYC), summing to 11 s."]}}